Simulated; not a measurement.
{"formula": "SrCrO4", "space_group": "I4_1/a", "property": "electronic permittivity and Born charges", "method": {"name": "HSE06 perturbation theory, with the ions held, on the structure from r²SCAN", "program": "dft", "known_error": "In our tests of HSE06 on 19 crystals without moments, the electronic permittivity was typically 2% from the measured one, and at worst 35% too low."}, "notes": ["The indices and the reflectance, at normal incidence, hold well below the gap and above the vibrations, and the polarisability is by Clausius and Mossotti's relation. A single permittivity is a mean over directions, and the single index and the reflectance follow from the mean electronic permittivity. The principal indices are listed lowest first, and the birefringence is their spread.", "Tensors have x along a and y in the plane of a and b, and a Born tensor is that of the atom at its site's listed position, with a row for each direction of the field.", "The structure's stability wasn't tested in HSE06.", "The remaining notes are on the crystal's structure and ground state.", "In a chromate or an alkali metal's vanadate, the gap in r²SCAN can be too wide, as four were by 15 to 23% in our tests."], "structure": {"origin_choice": 2, "cell": {"a": 5.189, "c": 12.325}, "sites": [["Sr", "4a", 0, 0.25, 0.125], ["Cr", "4b", 0, 0.25, 0.625], ["O", "16f", 0.1067, 0.0101, 0.6995]], "relaxed_in": "r²SCAN", "starting_structure": "a calculated one from the Open Quantum Materials Database"}, "values": {"electronic_permittivity": 3.42, "refractive_index": 1.85, "principal_refractive_indices": [1.839, 1.854, 1.854], "birefringence": 0.015, "reflectance_below_the_gap": 0.089, "electronic_polarisability_Å3_per_formula_unit": 8.84, "electronic_permittivity_tensor": [[3.44, 0, 0], [0, 3.44, 0], [0, 0, 3.38]], "born_charges_e": [{"site": "Sr", "mean": 2.97, "tensor": [[3.03, -0.07, 0], [0.07, 3.03, 0], [0, 0, 2.84]]}, {"site": "Cr", "mean": 3.47, "tensor": [[3.42, 0.21, 0], [-0.21, 3.42, 0], [0, 0, 3.56]]}, {"site": "O", "mean": -1.61, "tensor": [[-1.06, 0.66, -0.39], [0.73, -2.16, 0.95], [-0.38, 1.01, -1.6]]}]}, "measured": ["Measured on SrCrO4 (P21/c): refractive index 2.01."], "ground_state": {"method": "r²SCAN", "program": "dft", "energy_above_hull_meV_per_atom": 14, "magnetic_order": "none"}, "notes_on_the_results": {"notes": ["The remaining notes are on the crystal's structure and ground state.", "The crystal lies 14 meV per atom above another structure of this formula, a measured one (COD 9014695) in space group P2_1/c."]}, "run_times": {"this_property": ["HSE06 single point (12 atoms, 32 k-points): 11 s on 16 vCPUs (AMD EPYC).", "HSE06 DFPT permittivity and Born charges with their ground state (12 atoms, 32 k-points): 3.6 min on 16 vCPUs (AMD EPYC).", "Together these used 61 vCPU-minutes."]}}